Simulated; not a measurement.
{"series": "Hf0.5Zr0.5O2 with 4 Ga on cation sites and 2 anion vacancies, in a cell of 32 formula units, as a (111) film", "what_changes": "the strain", "about": "These values are gathered from the members' own records, and the series may have further members that aren't given here. A pair of members is compared in the methods that have both. The methods disagree on it if two put it in opposite orders, each by more than any stated margin, and it's otherwise too close to tell if one is within that margin. Signs are counted likewise. A percentage is null where the mean size is within the margin. Agreement between methods doesn't show that they're right.", "quantities": [{"quantity": "the monoclinic (P2₁/c) phase's energy over that of the polar phase in the film's named orientation, in meV per formula unit"}, {"quantity": "the tetragonal (P4₂/nmc) phase's energy over that of the polar phase in the film's named orientation, in meV per formula unit"}, {"quantity": "the best-oriented polar phase's energy over that of the polar phase in the film's named orientation, in meV per formula unit"}, {"quantity": "the polar phase's gap, in eV", "methods_and_checks": ["DFT, from structures that the learned potential PET-MAD proposed. Each semilocal functional has its own relaxations, and any other method is a single point on those of r²SCAN+rVV10. A film is a bulk cell, strained from its own composition's stress-free polar phase. The gap counts a defect's level. The nearest checks against measurements follow. The HSE06 gap, against a film of Hf0.5Zr0.5O2: 6% too high on 1 value (mark 10%). This met our marks."], "agreement": {"margin": 0.03, "all methods": {"on_each_pair's_order": {"agree": 1, "disagree": 0}}, "r²SCAN against r²SCAN+rVV10": {"on_each_pair's_order": {"agree": 1, "disagree": 0}, "mean_difference": 0.04, "mean_absolute_difference_as_percent_of_the_mean_size": 1.0}, "PBEsol against r²SCAN+rVV10": {"on_each_pair's_order": {"agree": 1, "disagree": 0}, "mean_difference": -0.485, "mean_absolute_difference_as_percent_of_the_mean_size": 11.6}, "LDA against r²SCAN+rVV10": {"on_each_pair's_order": {"agree": 1, "disagree": 0}, "mean_difference": -0.49, "mean_absolute_difference_as_percent_of_the_mean_size": 11.7}, "HSE06 against r²SCAN+rVV10": {"on_each_pair's_order": {"agree": 1, "disagree": 0}, "mean_difference": 1.14, "mean_absolute_difference_as_percent_of_the_mean_size": 27.2}}}, {"quantity": "the barrier to uniform reversal across the cation planes, in meV per formula unit"}, {"quantity": "the barrier on the lowest free path found, in meV per formula unit"}, {"quantity": "the polarisation that reverses across the cation planes, in μC/cm²", "methods_and_checks": ["DFT, from structures that the learned potential PET-MAD proposed. Each semilocal functional has its own relaxations, and any other method is a single point on those of r²SCAN+rVV10. A film is a bulk cell, strained from its own composition's stress-free polar phase. The nearest checks against measurements follow, for r²SCAN+rVV10. The polarisation by the tetragonal route, against spontaneous ones inferred from Y-doped HfO2 films: 12% off on 3 values (mark 20%). This met our marks. That polarisation, against √3 times the remanent one of (111) HfO2 films with Ce, Y or Zr: 2.1 times as large on 5 values (mark 20%); the changes are 46% off; 2 of 2 go the right way. This missed our marks. A remanent value counts only the part of a film that is polar and switches."], "agreement": {"margin": 0.3, "all methods": {"on_each_pair's_order": {"agree": 1, "disagree": 0}}, "PBEsol against r²SCAN+rVV10": {"on_each_pair's_order": {"agree": 1, "disagree": 0}, "mean_difference": -0.6, "mean_absolute_difference_as_percent_of_the_mean_size": 0.8}, "LDA against r²SCAN+rVV10": {"on_each_pair's_order": {"agree": 1, "disagree": 0}, "mean_difference": -0.7, "mean_absolute_difference_as_percent_of_the_mean_size": 0.9}}}]}